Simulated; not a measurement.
{"formula": "HfI4", "space_group": "C2/c", "property": "point defect", "of": {"defect": "Nb on Hf's site"}, "method": {"name": "HSE06 supercell at one k-point, with the atoms held where r²SCAN+rVV10 left them after a search in PBEsol, and corrected for its size", "program": "VASP 6.6.1, with our DFT code for the band gap and the permittivities, and pydefect 0.10.1 for the correction"}, "notes": ["Charges from +1 to −3 were calculated, in a supercell of 60 atoms whose images lie 11.8 Å apart. There, at one mean-value k-point, away from Γ, VASP relaxed 23 defect structures with PBEsol, and then, with r²SCAN+rVV10, the best at each charge that the defect held. A relaxation stops, often at its first step in the second functional, once it is predicted to gain under 4 meV more in the first or 8 meV in the second, and that gain is counted. One that runs out of steps may have up to 50 meV left. The size correction (after Kumagai and Oba) uses a static permittivity of 5.5 to 9.0 by axis.", "Each charge's spin was chosen at a k-point that splits degenerate levels, and in PBEsol unless another came close there, so a higher one may be the true one. Only the nearest neighbours are listed, so longer bonds may be left out.", "The remaining notes are on the crystal's structure and ground state.", "The gap of a halide in r²SCAN+rVV10 is typically 25 to 35% too narrow, by our tests.", "With spin–orbit coupling a gap in r²SCAN+rVV10 is usually too narrow, so it needn't be nearer the real one than the gap without."], "caution": "Some of these results are doubtful; see the notes after them.", "values": {"host_band_gap_eV": 2.86, "stable_charges": [1, 0, -1], "further_charges_may_be_stable": true, "transition_levels": [{"charges": "+1/0", "above_valence_band_eV": 0.77, "below_conduction_band_eV": 2.09}, {"charges": "0/-1", "above_valence_band_eV": 1.89, "below_conduction_band_eV": 0.97}]}, "structure": {"cell": {"a": 11.801, "b": 11.813, "c": 12.918, "beta": 116.36}, "sites": [["Hf", "8f", 0.0772, 0.1385, 0.1248], ["I", "8f", 0.0535, 0.3658, 0.115], ["I", "8f", 0.0633, 0.1161, 0.6201], ["I", "8f", 0.1742, 0.1172, 0.37], ["I", "8f", 0.1898, 0.3759, 0.8645]], "relaxed_in": "r²SCAN+rVV10", "starting_structure": "a measured one from the Crystallography Open Database"}, "ground_state": {"method": "r²SCAN+rVV10", "program": "our DFT code", "energy_above_hull_meV_per_atom": 0, "magnetic_order": "none"}, "notes_on_the_results": {"notes": ["VASP then ran HSE06 on five of the defect's structures and on the perfect cell, with the atoms held. Those are the states that were stable in r²SCAN or might become so, with any other spin that lay lowest in PBEsol but that neither of the two could hold, and the hybrid hasn't tested any other charge. The valence-band top is the perfect cell's highest level, moved by r²SCAN's step from its k-point to the true top, and the gap of 2.9 eV is HSE06's by our DFT code. These values leave out spin–orbit coupling, which narrows the ground state's gap by 0.28 eV.", "As the Fermi level rises through the gap, the defect's charge goes from +1 to 0, then −1. (+1/0) lies 0.77 eV above the valence-band top and 2.09 eV below the conduction-band bottom. (0/−1) lies 1.89 eV above the valence-band top and 0.97 eV below the conduction-band bottom.", "Counting from the valence-band top, the study from r²SCAN+rVV10's energies, in the same gap, has (+1/0) at 0.96 eV; (0/−1) at 1.97 eV.", "At a charge of +1, it has 6 I at 2.62 to 2.99 Å, where Hf had 6 I at 2.70 to 3.01 Å. At a charge of 0, with one unpaired electron and 95% of the atoms' spin on one Nb, it has 6 I at 2.67 to 3.00 Å, where Hf had 6 I at 2.70 to 3.01 Å. At a charge of −1, with two unpaired electrons and 96% of the atoms' spin on one Nb, it has 6 I at 2.74 to 2.98 Å, where Hf had 6 I at 2.70 to 3.01 Å.", "At a charge of −3 the run of a structure that isn't among the stable ones in r²SCAN didn't finish soundly, and is left out.", "Where Nb has a partly filled d or f shell, its levels are less sure, since its structures and spins come from semilocal functionals, and a hybrid too can misplace such a shell. At a charge of −3 a state with two unpaired electrons lay lowest in PBEsol, but had some of its charge in a band. So the one that was kept, with no unpaired electrons, may be an excited state, and that charge more stable than it seems.", "HSE06 often makes so wide a gap too narrow, by a few tenths of an eV or, in the widest, by over 2 eV, so levels may lie further from one edge or both than is given, and one just inside the true gap may be missed.", "The remaining notes are on the crystal's structure and ground state.", "The ground state's band edges weren't searched for again with spin–orbit coupling, so its gap with that may be too wide."], "on_the_method": {"known_error": "Twenty donors' levels were 0.13 eV from measured ones on average, but the eight deeper than 0.1 eV were 0.3 off and the worst 1.2."}}, "run_times": {"this_property": ["Our DFT code, r²SCAN single point (20 atoms, 12 k-points): 16 s on 4 vCPUs (AMD EPYC).", "Our DFT code, r²SCAN single point (20 atoms, 75 k-points): 20 s on 16 vCPUs (AMD EPYC).", "Our DFT code, r²SCAN single point with band energies, 2 runs (20 atoms): 16 s (30 k-points, bands at 4 k-points) and 37 s (12 k-points, bands at 42 k-points) on 16 vCPUs.", "Our DFT code, r²SCAN single point with band energies (20 atoms, 12 k-points, bands at 5 k-points): 25 s on 4 vCPUs (AMD EPYC).", "Our DFT code, HSE06 single point with band energies (20 atoms, 12 k-points, bands at 1 k-point): 6.4 min on 32 vCPUs (Intel Xeon).", "Our DFT code, r²SCAN DFPT Γ-point phonons, permittivity and Born charges with their ground state (20 atoms, 24 k-points, further k-points of its own for the field's response): 4.4 min on 16 vCPUs (Intel Xeon).", "pydefect, finite-size charge corrections, 29 runs: 2 to 3 s each on 4 vCPUs, summing to 75 s.", "Its runs, timed or not, include those on the perfect crystal, and the semilocal search for the defect's structures."]}}